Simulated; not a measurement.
{"formula": "AgNi(O2)2", "space_group": "P-1", "property": "band gap", "method": {"name": "HSE06, without phonons or spin–orbit coupling", "program": "dft", "known_error": "In our tests HSE06 left no gap in two magnets that are measured to have one of about 1 eV or more."}, "notes": ["The calculation keeps the crystal's symmetry, so it could miss a gap that needs orbitals or charges to order, or atoms to pair.", "The remaining notes are on the crystal's structure and ground state.", "r²SCAN+U can choose the wrong magnetic order, or give one to a crystal that really has none."], "caution": "The crystal's structure or ground state is in some doubt; see the notes after the results.", "values": {"band_gap_eV": 0.0, "sizes_of_the_largest_moments_within_atomic_spheres_μB": {"Ni": 1.66, "Ag": 0.4}}, "structure": {"cell": {"a": 4.973, "b": 4.996, "c": 5.866, "alpha": 74.03, "beta": 67.68, "gamma": 89.39}, "sites": [["Ag", "2i", 0.0975, 0.3727, 0.2441], ["Ni", "2i", 0.4054, 0.1205, 0.7474], ["O", "2i", 0.0221, 0.2178, 0.7178], ["O", "2i", 0.2326, 0.9809, 0.1492], ["O", "2i", 0.3702, 0.7521, 0.6484], ["O", "2i", 0.4709, 0.5102, 0.7756]], "relaxed_in": "r²SCAN+U (U = 2.4 eV on Ni)", "starting_structure": "a calculated one from the Alexandria database"}, "ground_state": {"method": "r²SCAN+U", "program": "dft", "energy_above_hull_meV_per_atom": 158, "band_gap_eV": 0.0, "magnetic_order": "antiferromagnetic"}, "notes_on_the_results": {"notes": ["The remaining notes are on the crystal's structure and ground state.", "The crystal comes out as a metal with its U, which suits insulators: a U favours moments, and an order of charges or orbitals that would open a gap can be missed."]}, "run_times": {"this_property": ["HSE06 single point with band energies, 2 runs (12 atoms, 140 k-points, bands at 9 k-points, spin-polarised): 1.7 to 1.8 min each on 16 vCPUs (AMD EPYC).", "PBEsol+U single point, 2 runs (12 atoms, 3×3×3 k-mesh, spin-polarised): 9 s each on 4 vCPUs (AMD EPYC).", "PBEsol+U search for the lowest filling of the orbitals (12 atoms, 3×3×3 k-mesh, spin-polarised, light settings): 15 s on 4 vCPUs (AMD EPYC).", "Together these used 59 vCPU-minutes."]}}